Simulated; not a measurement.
{"formula": "La3GeBi", "space_group": "Cmcm", "property": "plasma frequency and Fermi velocity", "method": {"name": "r²SCAN+rVV10", "program": "The DFT code and BoltzTraP2 26.3.1", "known_error": "In our tests on 28 metals, its plasma frequencies missed the measured ones by 13% in the median and were mostly too high, most of all in the magnets Fe and FeSn, at 1.7 and 2.6 times the measured."}, "notes": ["BoltzTraP2 interpolated the bands from 124 irreducible k-points. The sums over the Fermi surface are at 300 K, without spin–orbit coupling. The plasma frequency is Drude's, unscreened. All electrons are taken to have one mean free path λ, which isn't calculated. Correlations that make electrons heavier are left out.", "These are the figures of the magnetic order that is given, and can change much with that order.", "The remaining notes are on the crystal's structure and ground state.", "r²SCAN+rVV10 can give a metal moments that are too large, or that the real one lacks, and can choose the wrong order."], "caution": "The crystal's structure or ground state is in some doubt; see the notes after the results.", "structure": {"cell": {"a": 4.579, "b": 12.455, "c": 11.57}, "sites": [["La", "4c", 0, 0.0554, 0.25], ["La", "8f", 0, 0.3512, 0.0544], ["Ge", "4a", 0, 0, 0], ["Bi", "4c", 0, 0.7554, 0.25]], "relaxed_in": "r²SCAN+rVV10", "starting_structure": "a calculated one from the Alexandria database"}, "values": {"plasma_frequency_eV": 2.29, "rms_fermi_velocity_1e5_m_per_s": 3.14, "resistivity_times_mean_free_path_1e-16_ohm_m2": 31.9, "lowest_plasma_frequency_eV": 1.95, "highest_plasma_frequency_eV": 2.7, "resistivity_times_mean_free_path_along_best_axis_1e-16_ohm_m2": 24.5, "resistivity_times_mean_free_path_along_worst_axis_1e-16_ohm_m2": 40.3, "spin_polarisation_of_current_percent": 15}, "ground_state": {"method": "r²SCAN+rVV10", "program": "dft", "energy_above_hull_meV_per_atom": 66, "magnetic_order": "ferromagnetic", "kind_of_order_is_decided_in_this_method": false}, "notes_on_the_results": {"notes": ["The plasma frequency is 2.70 eV along b, 2.16 along c and 1.95 along a, with a root mean square of 2.29.", "The resistivity times λ is 24.5 × 10⁻¹⁶ Ω m² along b, 35.2 along c and 40.3 along a, with a harmonic mean of 31.9.", "The mean plasma frequency is 1.74 eV for the majority spin and 1.49 eV for the minority spin, which add in squares. In these sums the two spins have 0.33 and 0.34 states per eV and atom, with root-mean-square velocities of 3.41 and 2.87 × 10⁵ m/s. With one relaxation time, the current's spin polarisation is 15%, in favour of the majority spin.", "The remaining notes are on the crystal's structure and ground state.", "The magnetic order is undecided, since a rougher run with opposed spins, which are slight within the atomic spheres, ended near or below parallel spins and wasn't followed up."]}, "run_times": {"this_property": ["r²SCAN+rVV10 single point with band energies, 3 runs (10 atoms, 288 k-points, spin-polarised): from 39 s (bands at 56 k-points) to 1.8 min (bands at 320 k-points) on 16 vCPUs (AMD EPYC), summing to 3.4 min.", "BoltzTraP2, band interpolation and Boltzmann transport, 2 runs (10 atoms, 11 bands): 3 s (56 irreducible k-points) and 3 s (124 irreducible k-points) on 4 vCPUs (AMD EPYC).", "Together these used 55 vCPU-minutes."]}}